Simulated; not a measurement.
{"formula": "AgAuZn3", "space_group": "Pnma", "property": "Mössbauer parameters", "of": {"nucleus": "197Au"}, "method": {"name": "r²SCAN", "program": "dft", "known_error": "Those of linear gold(I) were 11 to 38% too small, and those of square-planar gold(III) up to 1.9 mm/s off, most of all where the measured one is near zero."}, "notes": ["Spin–orbit coupling is left out, which can move the gradients at and beside Au. In our tests it moved some heavy elements' by next to nothing, and Bi's in Bi₂Se₃ by over half.", "The line was fitted to shifts from −1.47 to +2.45 mm/s, so one outside that range may be further off."], "structure": {"cell": {"a": 8.911, "b": 2.89, "c": 12.217}, "sites": [["Ag", "4c", 0.1393, 0.25, 0.0306], ["Au", "4c", 0.1134, 0.25, 0.6451], ["Zn", "4c", 0.1183, 0.25, 0.4317], ["Zn", "4c", 0.3729, 0.25, 0.7348], ["Zn", "4c", 0.3782, 0.25, 0.3353]], "relaxed_in": "r²SCAN", "starting_structure": "a calculated one from the Alexandria database"}, "values": {"sites": {"Au": {"isomer_shift_mm_per_s": null, "quadrupole_splitting_mm_per_s": 0.64, "Vzz_1e21_V_per_m2": 5.53, "asymmetry": 0.72, "Vzz_axis": "along b"}}}, "ground_state": {"method": "r²SCAN", "program": "dft", "energy_above_hull_meV_per_atom": 58, "magnetic_order": "none"}, "notes_on_the_results": {"notes": ["The parameters are for atoms at rest. Velocities are for the γ ray of 77.3 keV. The splitting has the sign of eQVzz, for the ground level's tabulated quadrupole moment Q of +547 mb (Stone, IAEA, INDC(NDS)-0833, 2021).", "At Au the isomer shift comes out as +2.64 mm/s.", "By Löwdin's projections in the DFT code, Au's d orbitals hold 9.78 electrons, and dxy + dx²−y² − (dxz + dyz)/2 − dz² is −0.03, with z along the axis of Vzz. These counts move charge from anions to cations, so they compare only between sites with like neighbours, and to about 0.03 electron. A positive imbalance makes Vzz more positive, but uneven p orbitals, which aren't counted, often outweigh it.", "The isomer shift is against a source in Pt, from the density at the nucleus by a straight line that is fitted to the measured shifts of 12 sites. It misses those by nearly a fifth of their range, so the shift isn't given as a value."]}, "run_times": {"this_property": ["r²SCAN single point with electric field gradients (20 atoms, 600 k-points): 2.6 min on 4 vCPUs (Intel Xeon).", "r²SCAN single point with electric field gradients on a coarser k-mesh as a check (20 atoms, 288 k-points): 64 s on 4 vCPUs (Intel Xeon).", "r²SCAN single point (20 atoms, 288 k-points): 57 s on 16 vCPUs (Intel Xeon).", "Together these used 30 vCPU-minutes."]}}